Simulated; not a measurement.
{"film": "RhSi", "face": "MnP-type RhSi(011)", "precursor": "RhH(PF3)4", "co_reactants": ["SiCl4", "H2"], "about": "A calculated cycle of thermal atomic layer deposition (ALD), in growth on one face of the film itself, so it says nothing of nucleation on another material. Its values are calculated, and use a measurement only where they say so. The precursor and the process may never have been tried, and volatility wasn't calculated. * marks an adsorbed species, (g) a gas and (s) a solid. Formulas show which atoms are joined, and no multiple bonds.", "caveat": "In rev-vdW-DF2's tests of this slab with Cl, CO and an adatom, a finer k-mesh than the energies' moved an energy of adsorption by up to 0.02 eV (1.2%), and more held layers by 0.05 eV (3.8%), where the percentages are of those energies' mean size. The film is taken to be this form of the crystal, though it may grow in another, or be amorphous.", "series": ["Thermal ALD on MnP-type RhSi(011) with SiCl4 and then H2, in which the metal's precursor changes", "Thermal ALD on MnP-type RhSi(011) from RhH(PF3)4, in which the co-reactant changes", "Thermal ALD from RhH(PF3)4 and SiCl4 and then H2, in which the film or its face changes"], "conditions": "RhH(PF3)4 at 10 Pa for 2 s, then SiCl4 at 100 Pa for 10 s, then H2 at 100 Pa for 10 s, each followed by 5 s in vacuum.", "method": {"slab": "The slab was cut from the crystal at rev-vdW-DF2's lattice (a = 5.570, b = 3.107, c = 6.393 Å), and is 7.0 Å thick, with its lowest 50% of atoms held and Si outermost. In rev-vdW-DF2 it had the lowest surface energy of 38 endings of 9 low-index faces that aren't polar, each in its smallest cell, at chemical potentials midway between those of the film's equilibria with its two neighbouring solids.", "dft": "Plane-wave PAW DFT in our DFT code. Each adsorbed fragment and each step was calculated alone on a slab about 11 to 14 Å wide. Learned potentials proposed poses and paths, and rev-vdW-DF2 gave the structures and the adsorbates' harmonic vibrations. r²SCAN+rVV10, optB88-vdW and RPBE are single points on those. optB88-vdW is close kin to rev-vdW-DF2, so their agreement shows little. RPBE has no dispersion, and can leave a molecule unbound on those structures, which acts as a false barrier to its landing, so its kinetics means little for bulky precursors.", "network": "The steps were listed by rule: the loss of each ligand, the scissions of small fragments, chosen transfers of H and of ligands, and the ways to volatile products. A step outside that list may be faster. A metal complex or silane that any of our cycles doses is taken only in the pose in which it lands, even where a step makes it on the face. Some have a form that is lower by 0.2 to about 2 eV, so such a step can be far too slow.", "rates": "Harmonic transition-state theory, on the adsorbates' own modes less a saddle's lowest, with those under 50 cm⁻¹ raised to that, and ideal gases with their full entropy. There's no tunnelling, and equivalent paths count once. Diffusion and a molecule's landing in its adsorbed state are assumed to have no barrier. An atom joins or leaves a solid, with no barrier, as a bare adatom. On a flat face a lone one usually lies well above the solid, so the last ligand may leave more easily at a real step or island. A metal atom can also do so with one of the face's O, as at a kink, and in a further run with one halogen. Either can give etching, which may or may not be real. Where DFT's layers of a compound film's own elements, or of Al or Zn, gather into islands, atoms also pass straight between those and the solids, which can speed etching as well as growth, though a step's values are a lone adatom's. Other atoms first have to leave theirs.", "simulation": "Our own mean-field rate equations, with 15 sites a nm² and nothing fitted to measurements, ran from the clean face for up to 100 cycles. Residues can go on building up for thousands, so even a growth that isn't marked as still changing may later fall, or stop. By-products never return, one with a metal, Si or B but no C or H leaves no faster than its vapour pressure in that functional allows (where it isn't also a reactant, and the calculated solids and 100 Pa of O2 can make it up; RPBE's is often many powers of ten above the others', and can give false etching), and the face keeps its structure. In a cycle, residues stay on top and block the face, and a solid that their chemical potentials favour is only noted. The precursor was also run by itself, on the steps that all its cycles on this face share, and once more with its metal's carbides, nitrides, oxides and phosphides free to grow and one atomic layer of the film within reach. Any carbon of its own can also become graphite, with no barrier, in a third such run, and in no other. In those three its own O, and its N except on a nitride, are crowded as its other fragments are. No other solid has a surface of its own, so the model can miss the growth of an oxide that ends a real window. The cycles ended sooner only where they repeated exactly, or were very slow to integrate. Any others are marked as still changing if their deposit varied by over 5% plus 0.005 atoms a nm² in the last 30, unless they swing. A swing's mean can depend on the time steps. The metal and each calculated compound of the film's two elements can grow, with no barrier to nucleation or to mixing, though a bare metal atom reaches a compound only through its pure solid, and one atomic layer of the earlier film can react in each cycle, or in the whole of a reactant's run by itself. Many windows rest on that depth. Si or B that nothing takes up stays adsorbed, so its dose limits itself by assumption. Bare foreign adatoms that are under 1e-20 a site name no solid, unless the face also holds islands of them, or bare carbon chains. A gas whose solids weren't calculated is assumed to have another halide's vapour pressure: RhCl3 takes RhI3's. In rev-vdW-DF2 at 300 °C, 37 pairs of one metal's like chlorides, bromides and iodides, of which at least one was under 100 Pa, differed by a mean 0.8 powers of ten (6% of the free energy of vaporisation), and Mo's and Rh's fluorides by up to 4.", "crowding": "A fragment's binding weakens as in DFT's layers of it, or of one with the same two or more atoms other than H, and steeply beyond the densest, which a small cell can make too sharp for a large ligand. Any other, and NH3, is raised by the layer's spreading pressure times its van der Waals footprint, and if it's volatile by at most its binding. Any attraction in DFT's layers is left out, unless single atoms gather into islands. A gas with a calculated vapour pressure counts as volatile above 1e-4 Pa, a sharp switch that can itself start or stop the growth. Only this cycle's own layers lend their curves, so another cycle on this face may crowd the same fragment differently. A molecule that may lie on top of the layer takes almost no room, so one that evaporates slowly can pile up past a layer. A metal complex's saddle is raised as its reactants are, and any other by the mean of its two sides. There are no hydrogen bonds between unlike species, so NH3 and H2O are hindered too much. In 5678 of our rev-vdW-DF2 calculations of a fragment or a saddle in a layer of another, made after this rule was chosen, the mean rise was 0.52 eV, and 0.80 eV by this rule, whose mean error was 0.50 eV (77% of the rises' mean size). 40% of those layers were of O, CO, Cl or F, and 75% on pure metals. A full layer can jam, since a step's products need their whole size in it, which can give a false lack of growth. Growth can be very sensitive to those sizes: making one residue 7% smaller cut one cycle's a hundredfold, and giving fragments that differ only in H their own sizes, in place of one, moved some onsets by over 200 K, in several functionals alike. The model also assumes that H crowds only H, that bare metal atoms crowd only each other, that a co-reactant's own O, N, halogen, Si, B, Al or Zn species crowd only each other (but for O beside a halide or oxide precursor), and that all the rest crowd each other. In DFT's layers those groups do crowd each other. The assumption stands in for a real layer's defects and for reactions on top of it, so the groups' amounts can add up to more than a real face holds. One further run has a single group."}, "checks_against_measurements": ["This model missed our pass mark against published processes (70% of each outcome right, and temperatures within 50 K, better than guessing their median and 75% in order). So did an earlier version, whose cases guided its changes. It ran at its own doses, on flat faces, and is fitted to no case, but wasn't built blind to any. Growth counted, self-limited or not, at any temperature that the paper tried, unless one foreign solid stayed favoured. The figures are rev-vdW-DF2's. Its new cases are too few for a pass. Of 6 processes that grew the metal, it grew it in 3, but all of those are just old cases with one more dose. In 6 that grew an oxide or a nitride, it grew no metal, but nothing else either. For 7 precursors, its temperatures of decomposition were a mean 219 K from the published ones (42% of the absolute temperature; +162 K with its sign), or 120 K (23%; +40 K) if their carbon can become graphite, against 85 K for guessing their median. Many of the published ones are only upper bounds, and one is disputed. On the old cases, which are no test of the changes, it grew the metal in 19 of the 24 that did (RPBE in 4, and rev-vdW-DF2 in 2 if every adsorbate crowds every other), and wrongly in 3 of the 11 that didn't. It was off by 78 K (16%; +58 K) in 18 lowest reported temperatures of growth, against 47 K for guessing, and by 267 K (50%; +255 K) in 8 of decomposition, or 126 K (24%; +37 K) with graphite, against 86 K. Temperatures outside 50 to 650 °C count as those ends, and without graphite 9 of the 15 precursors didn't decompose below 650 °C. Most of the processes that grew the metal burn the ligands of Ru, Rh or Ir, and none confirms the model's growth from a chloride, or of a silicide or an aluminide.", "Against the tabulated enthalpies of 26 whole reactions of 12 precursors (halides, carbonyls and RuO₄), for each molecule of precursor, the mean absolute error was 1.57 eV (47% of the mean size) in rev-vdW-DF2, 1.59 (47%) in r²SCAN+rVV10, 1.94 (57%) in optB88-vdW and 1.76 (52%) in RPBE. Every one was too far uphill in every method, so the methods' spread doesn't show this error. VASP repeated three of them in all but RPBE, and was a further 0.05 to 0.36 eV uphill (2% to 13% of the error). In rev-vdW-DF2, 93 differences between them of over 0.3 eV (5.1 on average) were 15% off, and 95% had the right sign. So rev-vdW-DF2 missed our pass mark (0.5 eV and 15%). For 3 that burn two precursors' ligands, the mean absolute error was 5.53 eV (8.9% of the mean size) in rev-vdW-DF2, 4.46 (7.1%) in r²SCAN+rVV10, 5.67 (9.1%) in optB88-vdW and 4.88 (7.8%) in RPBE. So rev-vdW-DF2 missed our pass mark (the same).", "Against 15 barriers of small molecules on Ru, Rh, Ir and NiAl, derived from measurements (three are those of functionals that match molecular beams, one of them RPBE), the mean absolute error was 0.41 eV (46% of the mean size) in rev-vdW-DF2, 0.50 (55%) in r²SCAN+rVV10, 0.35 (39%) in optB88-vdW and 0.16 (18%) in RPBE. On average rev-vdW-DF2 put the 7 from the gas 0.56 eV (77%) too low, the 5 splittings on the surface 0.29 eV (31%) too low and the 3 recombinations 0.28 eV (22%) too high. In rev-vdW-DF2, 29 differences between them of over 0.2 eV (0.87 on average) were 58% off, and 86% had the right sign. So rev-vdW-DF2 missed our pass mark (0.2 eV and 25%, with differences under 50% off and 85% right in sign). RPBE met it. Trends between faces are barely tested. No measured case had a halogen, a precursor or a large ligand, or was on Mo or a silicide.", "Against 9 binding energies of H, O and small molecules on Ru, Rh and Ir, derived from measurements, the mean absolute error was 0.33 eV (29% of the mean size) in rev-vdW-DF2, 0.49 (43%) in r²SCAN+rVV10, 0.33 (29%) in optB88-vdW and 0.29 (25%) in RPBE. In rev-vdW-DF2, all of them were too strong. RPBE's error is mostly that of NH₃ and two alkanes, which it binds too weakly or not at all. In rev-vdW-DF2, 7 differences between them of over 0.2 eV (0.61 on average) were 25% off, and 100% had the right sign. So rev-vdW-DF2 missed our pass mark (0.2 eV and 25%, with differences under 50% off and 85% right in sign). Trends between faces are barely tested. No measured case had a halogen, a precursor or a large ligand, or was on Mo or a compound."], "this_network": {"fragments": 62, "steps": {"with a saddle": 69, "with no saddle on their lowest proposed path": 7, "with an estimated top": 4, "dropped, since a fragment of theirs falls apart by itself": 2}, "layers": 11}, "how_steps_are_given": "Each functional's list is the reaction energy and the barrier (electronic, in eV), and log10 of the rate constant per second at 200, 300 and 400 °C. All are for the bare face, and count from reactants that lie apart, so crowding changes them. A rate is the constant times each reactant's coverage, and a landing's is for one site at its dose's pressure. The bonds and the prefactor are rev-vdW-DF2's, and the prefactor goes with the electronic barrier at 300 °C. The lists of fastest steps rank only scissions, chosen transfers and desorption, and not additions or most other reverse steps, which may be faster.", "cycle": {"simulation": "rev-vdW-DF2's at 400 °C", "outcome": "no growth of RhSi", "route": "A closed route for one unit of film, which doesn't run at any useful rate. It's pieced together from the commonest steps in any of that simulation's cycles, with a preference for taking up a co-reactant and for ordinary by-products.", "net": {"reaction": "RhH(PF3)4(g) + SiCl4(g) + 3/2 H2(g) → RhSi(s) + 4 PF3(g) + 4 HCl(g)", "electronic energy, and free energy at 200, 300 and 400 °C with each gas at 1 bar, in eV": {"rev-vdW-DF2": [3.25, -0.35, -1.04, -1.73], "r²SCAN+rVV10": [4.23, 0.63, -0.06, -0.75], "optB88-vdW": [3.47, -0.13, -0.82, -1.5], "RPBE": [2.71, -0.89, -1.59, -2.27]}, "agreement": "The functionals agree on the sign at 300 °C, where they differ by up to 1.53 eV, or 174% of its mean size.", "by_other_methods": {"about": "Enthalpy at 298 K, partly from measurement. The gases and the solid's free atoms are in each method, in Gaussians, with rev-vdW-DF2's vibrations. The atoms condense by their elements' measured enthalpies of sublimation (CRC Handbook, 2000), and a compound forms from its elements in rev-vdW-DF2. It has no spin–orbit coupling, whose lowering of a heavy atom would put deposition further downhill. No rate or simulation uses it. Against the tabulated enthalpies of 12 reductions of gaseous halides and oxides by H₂, the mean absolute error was 0.46 eV (20% of the mean size) in ωB97M-V, 0.55 (23%) in ωB97M(2) and 0.35 (15%) in CCSD(T). So ωB97M-V missed our pass mark (0.5 eV and 15%). On the 26 reactions by which the slabs' methods were checked, the mean absolute error was 0.72 eV (21% of the mean size) in ωB97M-V, 0.85 (25%) in ωB97M(2) and 0.32 (9.4%) in CCSD(T). On the 3 that burn ligands, the mean absolute error was 1.68 eV (2.7% of the mean size) in ωB97M-V, 1.68 (2.7%) in ωB97M(2) and 0.32 (2.1%) in CCSD(T) (on the 1 that gave a value). No scored case had Rh or Ir.", "enthalpy_at_25_°C_eV": {"CCSD(T)": 3.15, "ωB97M-V": 2.94, "ωB97M(2)": 3.46}}}, "doses": [{"dose": "RhH(PF3)4", "sum": "RhH(PF3)4(g) + Si* → RhSi(s) + 4 PF3(g) + 1/2 H2(g)", "steps": [{"step": "RhH(PF3)4(g) → RhH(PF3)4*", "rev-vdW-DF2": [-0.63, 0.0, 3.6, 3.5, 3.5], "r²SCAN+rVV10": [-0.79, 0.0, 3.6, 3.5, 3.5], "optB88-vdW": [-0.86, 0.0, 3.6, 3.5, 3.5], "RPBE": [0.37, 0.37, -5.3, -4.5, -3.8]}, {"step": "RhH(PF3)4* → Rh(PF3)4* + H*", "rev-vdW-DF2": [-0.92, 0.31, 9.7, 10.2, 10.5], "r²SCAN+rVV10": [-1.16, 0.24, 10.5, 10.8, 11.1], "optB88-vdW": [-0.87, 0.33, 9.5, 10.0, 10.4], "RPBE": [0.35, 0.78, 4.7, 6.1, 7.0], "bonds_at_the_saddle": "Rh–H 2.00 Å", "log10_prefactor": 12.9}, {"step": "Rh(PF3)4* → Rh(PF3)3* + PF3*", "note": "Its lowest proposed path had no saddle. Any further barrier is the height of a pose on that path over the lowest one.", "rev-vdW-DF2": [-1.72, 0.08, 11.7, 11.9, 12.0], "r²SCAN+rVV10": [-1.82, 0.05, 12.0, 12.1, 12.2], "optB88-vdW": [-1.67, 0.08, 11.7, 11.9, 12.0], "RPBE": [-2.32, 0.0, 12.7, 12.7, 12.7], "log10_prefactor": 12.5}, {"step": "Rh(PF3)3* → Rh(PF3)2* + PF3*", "rev-vdW-DF2": [-0.4, 0.69, 5.0, 6.3, 7.2], "r²SCAN+rVV10": [-0.34, 0.75, 4.3, 5.7, 6.7], "optB88-vdW": [-0.36, 0.7, 4.9, 6.2, 7.1], "RPBE": [-0.13, 0.87, 3.1, 4.7, 5.8], "bonds_at_the_saddle": "Rh–P 3.50 Å", "log10_prefactor": 12.3}, {"step": "Rh(PF3)2* → Rh(PF3)* + PF3*", "rev-vdW-DF2": [0.59, 1.4, -1.9, 0.7, 2.5], "r²SCAN+rVV10": [0.71, 1.55, -3.5, -0.7, 1.3], "optB88-vdW": [0.56, 1.37, -1.6, 0.9, 2.7], "RPBE": [0.5, 1.44, -2.4, 0.3, 2.1], "bonds_at_the_saddle": "Rh–P 3.66 Å", "log10_prefactor": 13.0}, {"step": "Rh(PF3)* → Rh* + PF3*", "rev-vdW-DF2": [0.69, 1.48, -3.2, -0.5, 1.4], "r²SCAN+rVV10": [0.76, 1.59, -4.4, -1.4, 0.6], "optB88-vdW": [0.68, 1.47, -3.1, -0.4, 1.5], "RPBE": [0.75, 1.65, -5.0, -2.0, 0.2], "bonds_at_the_saddle": "Rh–P 3.70 Å", "log10_prefactor": 12.5}, {"step": "PF3* → PF3(g)", "times": "4", "rev-vdW-DF2": [1.17, 1.17, 4.9, 6.8, 8.2], "r²SCAN+rVV10": [1.45, 1.45, 1.9, 4.4, 6.1], "optB88-vdW": [1.17, 1.17, 4.9, 6.8, 8.2], "RPBE": [0.59, 0.59, 11.2, 12.0, 12.6], "log10_prefactor": 17.2}, {"step": "2 H* → H2*", "times": "1/2", "note": "Its top is the highest of several saddles.", "rev-vdW-DF2": [0.52, 0.73, 6.4, 7.7, 8.5], "r²SCAN+rVV10": [0.69, 0.84, 5.3, 6.7, 7.7], "optB88-vdW": [0.55, 0.88, 4.9, 6.4, 7.5], "RPBE": [0.46, 0.84, 5.3, 6.7, 7.7], "bonds_at_the_saddle": "H–H 1.30 Å", "log10_prefactor": 14.1}, {"step": "H2* → H2(g)", "times": "1/2", "rev-vdW-DF2": [0.05, 0.05, 11.7, 11.7, 11.6], "r²SCAN+rVV10": [0.05, 0.05, 11.7, 11.7, 11.6], "optB88-vdW": [0.07, 0.07, 11.6, 11.5, 11.5], "RPBE": [-0.01, 0.0, 12.4, 12.3, 12.1], "log10_prefactor": 12.2}, {"step": "Rh* → Rh(s)", "reaction_energy_eV": {"rev-vdW-DF2": -0.7, "r²SCAN+rVV10": -0.77, "optB88-vdW": -0.65, "RPBE": -0.54}}, {"step": "Rh(s) + Si* → RhSi(s)", "reaction_energy_eV": {"rev-vdW-DF2": -1.22, "r²SCAN+rVV10": -1.42, "optB88-vdW": -1.15, "RPBE": -1.22}}]}, {"dose": "SiCl4", "sum": "SiCl4(g) → 4 Cl* + Si*", "steps": [{"step": "SiCl4(g) → SiCl4*", "rev-vdW-DF2": [-0.43, 0.0, 4.8, 4.8, 4.7], "r²SCAN+rVV10": [-0.51, 0.0, 4.8, 4.8, 4.7], "optB88-vdW": [-0.56, 0.0, 4.8, 4.8, 4.7], "RPBE": [0.28, 0.28, -1.5, -0.7, -0.1]}, {"step": "SiCl4* → SiCl3* + Cl*", "rev-vdW-DF2": [-1.37, 0.88, 3.3, 4.9, 6.0], "r²SCAN+rVV10": [-1.42, 1.02, 1.8, 3.7, 5.0], "optB88-vdW": [-1.32, 0.88, 3.3, 4.9, 6.0], "RPBE": [-0.91, 1.16, 0.3, 2.5, 4.0], "bonds_at_the_saddle": "Cl–Si 2.15 Å", "log10_prefactor": 12.6}, {"step": "SiCl3* → SiCl2* + Cl*", "note": "Its lowest proposed path had no saddle. Any further barrier is the height of a pose on that path over the lowest one.", "rev-vdW-DF2": [-0.65, 0.0, 13.0, 13.1, 13.1], "r²SCAN+rVV10": [-0.69, 0.0, 13.0, 13.1, 13.0], "optB88-vdW": [-0.64, 0.0, 13.0, 13.0, 12.9], "RPBE": [-0.79, 0.0, 13.0, 13.1, 13.1], "log10_prefactor": 13.1}, {"step": "SiCl2* → SiCl* + Cl*", "rev-vdW-DF2": [-0.04, 0.29, 9.8, 10.4, 10.7], "r²SCAN+rVV10": [-0.01, 0.32, 9.5, 10.1, 10.5], "optB88-vdW": [-0.05, 0.3, 9.7, 10.3, 10.7], "RPBE": [-0.3, 0.22, 10.6, 11.0, 11.2], "bonds_at_the_saddle": "Si–Cl 3.46 Å", "log10_prefactor": 12.9}, {"step": "SiCl* → Cl* + Si*", "rev-vdW-DF2": [-0.34, 0.39, 8.2, 8.9, 9.4], "r²SCAN+rVV10": [-0.35, 0.46, 7.4, 8.3, 8.9], "optB88-vdW": [-0.38, 0.4, 8.0, 8.7, 9.3], "RPBE": [-0.28, 0.49, 7.1, 8.0, 8.6], "bonds_at_the_saddle": "Si–Cl 2.31 Å", "log10_prefactor": 12.3}]}, {"dose": "H2", "sum": "2 H2(g) + 4 Cl* → 4 HCl(g)", "steps": [{"step": "H2(g) → H2*", "times": "2", "rev-vdW-DF2": [-0.05, 0.0, 5.8, 5.7, 5.7], "r²SCAN+rVV10": [-0.05, 0.0, 5.8, 5.7, 5.7], "optB88-vdW": [-0.07, 0.0, 5.8, 5.7, 5.7], "RPBE": [0.01, 0.01, 5.8, 5.7, 5.7]}, {"step": "H2* → 2 H*", "times": "2", "note": "Its top is the highest of several saddles.", "rev-vdW-DF2": [-0.52, 0.21, 8.6, 8.8, 9.0], "r²SCAN+rVV10": [-0.69, 0.15, 9.3, 9.4, 9.5], "optB88-vdW": [-0.55, 0.32, 7.4, 7.8, 8.1], "RPBE": [-0.46, 0.39, 6.7, 7.3, 7.7], "bonds_at_the_saddle": "H–H 1.30 Å", "log10_prefactor": 10.7}, {"step": "Cl* + H* → HCl*", "times": "4", "rev-vdW-DF2": [1.31, 1.39, -1.0, 1.5, 3.3], "r²SCAN+rVV10": [1.46, 1.57, -2.9, -0.1, 1.9], "optB88-vdW": [1.38, 1.49, -2.1, 0.6, 2.5], "RPBE": [1.33, 1.46, -1.7, 0.9, 2.8], "bonds_at_the_saddle": "Cl–H 1.41 Å", "log10_prefactor": 13.8}, {"step": "HCl* → HCl(g)", "times": "4", "rev-vdW-DF2": [0.34, 0.34, 10.8, 11.3, 11.7], "r²SCAN+rVV10": [0.37, 0.37, 10.4, 11.0, 11.4], "optB88-vdW": [0.37, 0.37, 10.4, 11.0, 11.4], "RPBE": [-0.01, 0.0, 13.0, 13.1, 13.1], "log10_prefactor": 14.3}]}]}, "competing_reactions": {"fastest_steps_of_each_reactant_and_ligand": {"RhH(PF3)4*": [{"step": "RhH(PF3)4* → RhH(PF3)4(g)", "rev-vdW-DF2": [0.63, 0.63, 11.2, 12.3, 13.0], "r²SCAN+rVV10": [0.79, 0.79, 9.6, 10.9, 11.8], "optB88-vdW": [0.86, 0.86, 8.8, 10.3, 11.3], "RPBE": [-0.37, 0.0, 13.0, 13.1, 13.1], "log10_prefactor": 17.8}, {"step": "RhH(PF3)4* → Rh(PF3)4* + H*", "values": "as above"}, {"step": "RhH(PF3)4* + H* → Rh(PF3)4* + H2*", "rev-vdW-DF2": [-0.4, 0.53, 6.8, 7.7, 8.3], "r²SCAN+rVV10": [-0.47, 0.45, 7.6, 8.4, 8.9], "optB88-vdW": [-0.32, 0.56, 6.5, 7.4, 8.1], "RPBE": [0.8, 1.11, 0.7, 2.6, 4.0], "bonds_at_the_saddle": "Rh–H 1.93 Å, H–H 0.98 Å", "log10_prefactor": 12.4}], "SiCl4*": [{"step": "SiCl4* → SiCl4(g)", "rev-vdW-DF2": [0.43, 0.43, 11.7, 12.3, 12.6], "r²SCAN+rVV10": [0.51, 0.51, 10.9, 11.6, 12.1], "optB88-vdW": [0.56, 0.56, 10.4, 11.2, 11.7], "RPBE": [-0.28, 0.0, 13.0, 13.1, 13.1], "log10_prefactor": 16.1}, {"step": "SiCl4* → SiCl3* + Cl*", "values": "as above"}], "H2*": [{"step": "H2* → H2(g)", "values": "as above"}, {"step": "H2* → 2 H*", "values": "as above"}], "PF3*": [{"step": "PF3* → PF2* + F*", "rev-vdW-DF2": [-0.85, 0.46, 7.5, 8.4, 8.9], "r²SCAN+rVV10": [-0.85, 0.55, 6.6, 7.6, 8.3], "optB88-vdW": [-0.88, 0.49, 7.3, 8.1, 8.8], "RPBE": [-0.83, 0.61, 5.9, 7.0, 7.8], "bonds_at_the_saddle": "P–F 1.81 Å", "log10_prefactor": 12.4}, {"step": "PF3* → PF3(g)", "values": "as above"}]}, "the_precursor_alone": {"about": "One dose and purge of the precursor on the clean face at 400 °C, in rev-vdW-DF2's simulation.", "gases_given_off_less_taken_up_per_nm2": {"PF3(g)": 1.6, "RhH(PF3)4(g)": -0.62, "H2(g)": 0.31}, "left_on_each_nm2": {"F*": 2.5, "P*": 0.83}, "one_of_its_routes": "3/2 RhSi(s) + RhH(PF3)4(g) → 1/2 Rh5Si3(s) + 4 PF3(g) + 1/2 H2(g)", "steps": [{"step": "RhH(PF3)4(g) → RhH(PF3)4*", "values": "as above"}, {"step": "RhH(PF3)4* → Rh(PF3)4* + H*", "values": "as above"}, {"step": "Rh(PF3)4* → Rh(PF3)3* + PF3*", "values": "as above"}, {"step": "Rh(PF3)3* → Rh(PF3)2* + PF3*", "values": "as above"}, {"step": "Rh(PF3)2* → Rh(PF3)* + PF3*", "values": "as above"}, {"step": "Rh(PF3)* → Rh* + PF3*", "values": "as above"}, {"step": "PF3* → PF3(g)", "times": "4", "values": "as above"}, {"step": "2 H* → H2*", "times": "1/2", "values": "as above"}, {"step": "H2* → H2(g)", "times": "1/2", "values": "as above"}, {"step": "Rh* → Rh(s)", "values": "as above"}, {"step": "5/2 RhSi(s) → 1/2 Rh5Si3(s) + Si*", "times": "3/5", "reaction_energy_eV": {"rev-vdW-DF2": 0.69, "r²SCAN+rVV10": 0.85, "optB88-vdW": 0.67, "RPBE": 0.67}}, {"step": "3/4 Rh(s) + Si* → 1/4 Rh3Si4(s)", "times": "4/3", "reaction_energy_eV": {"rev-vdW-DF2": -0.84, "r²SCAN+rVV10": -1.01, "optB88-vdW": -0.78, "RPBE": -0.84}}, {"step": "5/11 Rh3Si4(s) → 3/11 Rh5Si3(s) + Si*", "times": "11/15", "reaction_energy_eV": {"rev-vdW-DF2": 0.23, "r²SCAN+rVV10": 0.37, "optB88-vdW": 0.22, "RPBE": 0.23}}]}, "by_thermodynamics": {"about": "Each reactant's most favourable overall reaction by itself or with the film, whatever its rate, among the calculated solids and this network's gases, by rev-vdW-DF2's free energy at 300 °C.", "RhH(PF3)4": {"reaction": "3 RhSi(s) + RhH(PF3)4(g) → 4/3 Rh2P(s) + 4/3 RhP2(s) + 3 SiF4(g) + 1/2 H2(g)", "electronic energy, and free energy at 200, 300 and 400 °C with each gas at 1 bar, in eV": {"rev-vdW-DF2": [-9.03, -10.51, -10.79, -11.06], "r²SCAN+rVV10": [-9.44, -10.93, -11.2, -11.48], "optB88-vdW": [-9.39, -10.87, -11.15, -11.43], "RPBE": [-8.4, -9.88, -10.16, -10.43]}, "agreement": "The functionals agree on the sign at 300 °C, where they differ by up to 1.04 eV, or 10% of its mean size."}, "SiCl4": "none", "H2": "none"}, "decomposition_in_the_gas": {"method": "Single points in Gaussian bases in our DFT code, on PBE0-D3(BJ) structures, for the single steps that a search with the learned potential OrbMol-v2 found likeliest. Saddles have transition-state theory's rates, and bonds that break without one a ceiling, from rejoining at every collision. The rates are for 10 Pa of the vapour in 100 Pa of N2, and are forward ones alone, so less is lost where the products rejoin. Surfaces, chains and routes of several steps aren't counted, and can be far faster. Against 5 measured rates of silanes' and aluminium alkyls' eliminations at high pressure, the rates were off by a mean factor of 18.1 in ωB97M-V, 19.8 in PBE0-D3(BJ) and 86.0 in r²SCAN-D4. As free-energy barriers, in ωB97M-V, 8 differences between them of over 0.2 eV (0.68 on average) were 29% off, and 100% had the right sign. So ωB97M-V missed our pass mark (tenfold, with differences under 50% off and 85% right in sign). No transition metal's rate was checked, nor the slowing at low pressure. These rates aren't in the simulation.", "RhH(PF3)4": {"fastest_at_400_°C": "RhH(PF3)4 → RhH(PF3)3 + PF3", "log10 of a ceiling on the calculated channels' forward rate per second at 200, 300 and 400 °C": {"ωB97M-V": [5.9, 6.6, 6.8], "PBE0-D3(BJ)": [5.0, 6.5, 6.7], "r²SCAN-D4": [4.2, 6.3, 6.7], "ωB97M(2)": [4.5, 6.4, 6.7], "CCSD(T)": [5.4, 6.5, 6.7]}}, "SiCl4": {"fastest_at_400_°C": "SiCl4 → SiCl3 + Cl", "log10 of a ceiling on the calculated channels' forward rate per second at 200, 300 and 400 °C": {"ωB97M-V": [-33.7, -25.2, -19.3], "PBE0-D3(BJ)": [-31.8, -23.6, -18.0], "r²SCAN-D4": [-31.6, -23.5, -17.9], "ωB97M(2)": [-33.3, -24.9, -19.1], "CCSD(T)": [-32.7, -24.4, -18.6]}}, "H2": {"fastest_at_400_°C": "H2 → 2 H", "log10 of a ceiling on the calculated channels' forward rate per second at 200, 300 and 400 °C": {"ωB97M-V": [-39.8, -31.6, -25.8], "PBE0-D3(BJ)": [-38.0, -30.1, -24.5], "r²SCAN-D4": [-39.4, -31.3, -25.6], "ωB97M(2)": [-39.8, -31.6, -25.8], "CCSD(T)": [-40.2, -31.9, -26.1]}}}}, "simulated_growth": {"about": "Simulated every 25 °C. Growth is the metal's atoms a nm² in the last cycle, and counts from 0.15. It's unlimited, as in chemical vapour deposition, if it's over 30 or if a dose of the precursor by itself still deposits over a quarter as much after 200 to 1,900 s of it, on the shared steps, which lack any traps or routes that this cycle's add. That deposit may then still be changing, by tenfold or more. What one reactant deposits otherwise is named at about that share, and etching is a net loss of the metal. Such rates assume an endless supply of gas. Self-limited growth needn't be saturated, since the cycle may clear the residues that stop a reactant by itself. A window is where growth is self-limited, the metal's share of the deposit is within 9 at.% of the film's, the precursor doesn't go on depositing with its residues, and no foreign solid is named. One is named only if it's favoured at the end of every dose (in unlimited growth, of the precursor's), among the elements and the incomplete set of compounds, nearly all binary, that were calculated. The face also has to hold over one atom a nm² of each of its foreign elements, even if only in whole ligands, so a solid may be favoured within a window too. Of several, the one that gains most for each of its atoms is named, though another may be more stable. All four functionals put every checked deposition from a halide, a carbonyl or RuO4 too far uphill, by about half of its enthalpy's mean size, so a lack of growth, or etching, may be false even where they agree.", "doubt": "Any metal from the precursor by itself grows at this compound face's rates, though it would soon cover the face, so such growth may be false.", "rev-vdW-DF2": {"outcomes": {"50 °C": "no growth of RhSi, with solid Rh2P favoured", "75 to 150 °C": "no growth of RhSi, with solid RhP2 favoured", "175 to 275 °C": "no growth of RhSi, with solid Rh2P favoured", "300 to 450 °C": "no growth of RhSi", "475 to 550 °C": "unlimited growth", "575 °C": "unlimited growth; the precursor by itself deposits more if its residues can form Rh2P", "600 to 650 °C": "unlimited growth, with solid Rh2P favoured; the precursor by itself deposits more if its residues can form Rh2P"}, "°C": [100, 150, 200, 250, 300, 350, 400], "Rh in a cycle": [0, 0, 0.012, 0.024, 0.084, 0.094, 0.11], "Si in a cycle": [0, 0, 0, 0.021, 0.085, 0.094, 0.11], "Rh from the precursor alone": [0, 0, 0, 0.022, 0.019, 0.026, 0.026], "earlier_cycles_that_did_grow_where_the_last_doesn't,_if_ten_or_more": {"350 °C": 18, "375 °C": 19, "400 °C": 19}, "at_400_°C_where_the_cycles_give_no_growth": {"left_on_each_nm2": {"P*": 2.7, "Si*": 1.5}, "most_limiting_step": "RhH(PF3)4* → Rh(PF3)4* + H*, in the dose and purge of RhH(PF3)4. Its barrier on the bare face is 0.31 eV. Made ten times faster both ways, it raises the growth a few cycles later from 0.11 to 0.89, the most of 17 tried that pile up no residue. Over the last 20 of 200 more cycles the mean growth is 0.66 with that haste, and 0.11 without."}}, "r²SCAN+rVV10": {"outcomes": {"50 °C": "no growth of RhSi, with solid RhP2 favoured", "75 to 325 °C": "no growth of RhSi, with solid Rh2P favoured", "350 °C": "self-limited growth, off the film's composition, with solid Rh2P favoured", "375 °C": "self-limited growth, with solid Rh2P favoured", "400 to 475 °C": "self-limited growth", "500 to 550 °C": "unlimited growth", "575 to 600 °C": "unlimited growth; the precursor by itself deposits more if its residues can form Rh2P", "625 to 650 °C": "unlimited growth, with solid Rh2P favoured; the precursor by itself deposits more if its residues can form Rh2P"}, "°C": [100, 150, 200, 250, 300, 350, 400], "Rh in a cycle": [0, 0, 0, 0.02, 0.043, 0.15, 0.22], "Si in a cycle": [0, 0, 0, 0, 0.021, 0.088, 0.22], "Rh from the precursor alone": [0, 0, 0, 0.019, 0.029, 0.028, 0.032], "still_changing_in_the_last_cycle": "250 °C", "earlier_cycles_that_did_grow_where_the_last_doesn't,_if_ten_or_more": {"300 °C": 15, "325 °C": 20}, "at_325_°C_where_the_cycles_give_no_growth": {"left_on_each_nm2": {"F*": 4.0, "P*": 1.7, "Cl*": 0.83}, "most_limiting_step": "RhH(PF3)4* → Rh(PF3)4* + H*, in the dose and purge of RhH(PF3)4. Its barrier on the bare face is 0.24 eV. Made ten times faster both ways, it raises the growth a few cycles later from 0.089 to 0.16, the most of 23 tried that pile up no residue. Over the last 20 of 200 more cycles the mean growth is 0.14 with that haste, and 0.089 without."}}, "optB88-vdW": {"outcomes": {"50 to 150 °C": "no growth of RhSi, with solid RhP2 favoured", "175 to 275 °C": "no growth of RhSi, with solid Rh2P favoured", "300 to 575 °C": "self-limited growth, off the film's composition, with solid Rh2P favoured", "600 to 650 °C": "self-limited growth, off the film's composition, with solid Rh2P favoured; the precursor by itself deposits more if its residues can form Rh2P"}, "°C": [100, 150, 200, 250, 300, 350, 400], "Rh in a cycle": [0, 0, 0.029, 0.026, 0.17, 0.7, 1.2], "Si in a cycle": [0, 0, 0, 0.017, 0.1, 0.42, 0.72], "Rh from the precursor alone": [0, 0, 0.0081, 0.024, 0.028, 0.021, 0.03], "still_changing_in_the_last_cycle": "225 °C", "earlier_cycles_that_did_grow_where_the_last_doesn't,_if_ten_or_more": {"250 °C": 13, "275 °C": 13}, "at_275_°C_where_the_cycles_give_no_growth": {"left_on_each_nm2": {"F*": 4.3, "Cl*": 2.5, "P*": 1.3}, "most_limiting_step": "None was confirmed. Making RhH(PF3)4* → Rh(PF3)4* + H* ten times faster both ways raises the growth a few cycles later from 0.069 to 0.12, the most of 12 tried that pile up no residue, but that gain fades. Over the last 20 of 200 more cycles the mean growth is 0.082 with that haste, and 0.069 without. No other step was followed so long."}}, "RPBE": {"outcomes": {"50 to 650 °C": "no growth of RhSi"}, "°C": [100, 150, 200, 250, 300, 350, 400], "Rh in a cycle": [0, 0, 0, 0, 0, 0, 0], "Si in a cycle": [0, 0, 0, 0, 0, 0, 0], "Rh from the precursor alone": [0, 0, 0, 0, 0, 0, 0], "at_400_°C_where_the_cycles_give_no_growth": {"left_on_each_nm2": {}}}, "rev-vdW-DF2, if every adsorbate crowds every other": {"50 to 150 °C": "no growth of RhSi, with solid RhP2 favoured", "175 to 450 °C": "no growth of RhSi, with solid Rh2P favoured", "475 to 550 °C": "unlimited growth, off the film's composition, with solid Rh2P favoured", "575 to 650 °C": "unlimited growth, off the film's composition, with solid Rh2P favoured; the precursor by itself deposits more if its residues can form Rh2P"}, "rev-vdW-DF2, if a metal atom can join or leave the film with one halogen, as at a kink": {"50 °C": "no growth of RhSi, with solid Rh2P favoured", "75 to 150 °C": "no growth of RhSi, with solid RhP2 favoured", "175 to 275 °C": "no growth of RhSi, with solid Rh2P favoured", "300 to 450 °C": "no growth of RhSi", "475 to 550 °C": "unlimited growth", "575 °C": "unlimited growth; the precursor by itself deposits more if its residues can form Rh2P", "600 to 650 °C": "unlimited growth, with solid Rh2P favoured; the precursor by itself deposits more if its residues can form Rh2P"}}, "one_simulated_cycle": {"about": "Cycle 100 of rev-vdW-DF2's simulation at 400 °C, on each nm². Only the largest amounts are given.", "doses": [{"dose": "RhH(PF3)4", "gases_given_off_less_taken_up": {"PF3(g)": 0.43, "RhH(PF3)4(g)": -0.11, "H2(g)": 0.056}, "left_after_its_purge": {"P*": 2.7, "Si*": 1.4, "F*": 0.084}, "change_in_solids": {"RhSi(s)": 0.12}}, {"dose": "SiCl4", "gases_given_off_less_taken_up": {"SiCl4(g)": -0.13, "SiF2(g)": 0.0082}, "left_after_its_purge": {"P*": 2.7, "Si*": 1.5, "Cl*": 0.51, "F*": 0.067}, "change_in_solids": {}}, {"dose": "H2", "gases_given_off_less_taken_up": {"HCl(g)": 0.52, "H2(g)": -0.29, "HF(g)": 0.017, "PH3(g)": 0.017}, "left_after_its_purge": {"P*": 2.7, "Si*": 1.5}, "change_in_solids": {}}]}, "simulated_window_up_to_400_°C": {"rev-vdW-DF2": "none", "r²SCAN+rVV10": "400 °C", "optB88-vdW": "none", "RPBE": "none", "agreement": "The functionals disagree on whether there is one.", "rev-vdW-DF2, if every adsorbate crowds every other": "none", "rev-vdW-DF2, if a metal atom can join or leave the film with one halogen, as at a kink": "none", "self-limited growth, without the window's other conditions": {"rev-vdW-DF2": "none", "r²SCAN+rVV10": "350 to 400 °C", "optB88-vdW": "300 to 400 °C", "RPBE": "none"}}}